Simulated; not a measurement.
{"formula": "Y4AuZn3", "space_group": "P4/mmm", "property": "Mössbauer parameters", "of": {"nucleus": "197Au"}, "method": {"name": "r²SCAN", "program": "dft", "known_error": "Those of linear gold(I) were 11 to 38% too small, and those of square-planar gold(III) up to 1.9 mm/s off, most of all where the measured one is near zero."}, "notes": ["Spin–orbit coupling is left out, which can move the gradients at and beside Au. In our tests it moved some heavy elements' by next to nothing, and Bi's in Bi₂Se₃ by over half.", "The line was fitted to shifts from −1.47 to +2.45 mm/s, so one outside that range may be further off."], "structure": {"cell": {"a": 3.574, "c": 14.227}, "sites": [["Y", "2g", 0, 0, 0.1254], ["Y", "2g", 0, 0, 0.3751], ["Au", "1c", 0.5, 0.5, 0], ["Zn", "1d", 0.5, 0.5, 0.5], ["Zn", "2h", 0.5, 0.5, 0.2534]], "relaxed_in": "r²SCAN", "starting_structure": "a calculated one from the Alexandria database"}, "values": {"sites": {"Au": {"isomer_shift_mm_per_s": null, "quadrupole_splitting_mm_per_s": -0.93, "Vzz_1e21_V_per_m2": -8.75, "asymmetry": 0, "Vzz_axis": "along c"}}}, "ground_state": {"method": "r²SCAN", "program": "dft", "energy_above_hull_meV_per_atom": 8, "magnetic_order": "none"}, "notes_on_the_results": {"notes": ["The parameters are for atoms at rest. Velocities are for the γ ray of 77.3 keV. The splitting has the sign of eQVzz, for the ground level's tabulated quadrupole moment Q of +547 mb (Stone, IAEA, INDC(NDS)-0833, 2021).", "At Au the isomer shift comes out as +6.04 mm/s.", "By Löwdin's projections in the DFT code, Au's d orbitals hold 9.59 electrons, and dxy + dx²−y² − (dxz + dyz)/2 − dz² is +0.01, with z along the axis of Vzz. These counts move charge from anions to cations, so they compare only between sites with like neighbours, and to about 0.03 electron. A positive imbalance makes Vzz more positive, but uneven p orbitals, which aren't counted, often outweigh it.", "The isomer shift is against a source in Pt, from the density at the nucleus by a straight line that is fitted to the measured shifts of 12 sites. It misses those by nearly a fifth of their range, so the shift isn't given as a value."]}, "run_times": {"this_property": ["r²SCAN single point with electric field gradients (8 atoms, 2,048 k-points): 72 s on 4 vCPUs (Intel Xeon).", "r²SCAN single point with electric field gradients on a coarser k-mesh as a check (8 atoms, 972 k-points): 24 s on 4 vCPUs (Intel Xeon).", "r²SCAN single point (8 atoms, 484 k-points): 21 s on 4 vCPUs (AMD EPYC).", "Together these used 7.8 vCPU-minutes."]}}